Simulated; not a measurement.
{"formula": "Na2GeO3", "space_group": "Cmc2_1", "property": "lattice thermal conductivity", "of": {"temperature_K": 600}, "method": {"name": "the phonons' Boltzmann equation with three-phonon, four-phonon and isotope scattering, and wave-like tunnelling between branches, on forces from r²SCAN", "program": "The DFT code, phono3py 4.13 and FourPhonon 1.3, with our own scripts for the force constants", "known_error": "In our test of r²SCAN near 300 K on 7 crystals with such strongly damped phonons, it was typically a factor of 1.4 from the measured value, and mostly too low."}, "notes": ["The conductivity is a mean over directions, for the perfect lattice as it is at 0 K, whether or not that survives to this temperature.", "The force constants were fitted to the forces in 118 randomly displaced supercells, with Born charges found by perturbation theory with r²SCAN.", "The strongest bonds set the cubic forces' share, which says little of a loosely held atom.", "The carriers' medians are weighted by the heat that each mode carries, and that of the free path needn't be the product of the other two. These medians follow whichever modes still carry the heat, so more scattering can raise them.", "Branches are counted from the lowest at each wavevector.", "The phonons' mesh has 770 wavevectors, and a listed mode's share of the heat is that of all its equivalent wavevectors together. The modes nearest Γ also stand for the longer waves that the mesh misses, so their shares, and those of the lowest frequencies, depend on the mesh. The four-phonon rates are sampled at random, so the lifetime and share of a mode that is scattered mostly that way can be far off.", "Tunnelling between branches is in the conductivity, and is left out of the shares of the heat and of the medians.", "An element's sites are numbered in the order in which the structure lists them.", "Wavevectors q are in the reciprocal axes of the conventional cell.", "The remaining notes are on the crystal's structure and ground state.", "The gap in r²SCAN is typically 20 to 30% too narrow, by our tests."], "caution": "Some of these results are doubtful; see the notes after them.", "structure": {"cell": {"a": 10.85, "b": 6.219, "c": 4.888}, "sites": [["Na", "8b", 0.1676, 0.161, 0], ["Ge", "4a", 0, 0.3358, 0.4626], ["O", "4a", 0, 0.3946, 0.0975], ["O", "8b", 0.1367, 0.2039, 0.5235]], "relaxed_in": "r²SCAN", "starting_structure": "a measured one from the Crystallography Open Database"}, "values": {"conductivity_W_per_m_K": 2.6, "conductivity_by_axis_W_per_m_K": {"a": 2.3, "b": 2.4, "c": 3.0}, "isotopically_pure_conductivity_W_per_m_K": 2.6, "conductivity_in_100_nm_grains_W_per_m_K": 2.2, "conductivity_by_axis_within_one_100_nm_grain_W_per_m_K": {"a": 1.9, "b": 2.0, "c": 2.6}, "frequency_below_which_heat_is_carried_in_100_nm_grains_cm-1": {"50%": 73, "90%": 233}, "percent_of_heat_by_the_lowest_three_branches_in_100_nm_grains": 69, "lattice_thermal_diffusivity_mm2_per_s": 0.92, "isochoric_heat_capacity_MJ_per_m3_K": 2.8, "heat_carriers": {"median_free_path_nm": 10, "median_speed_km_per_s": 2.9, "median_lifetime_ps": 3.4, "percent_of_heat_capacity_that_carries_half_the_heat": 0.84}, "frequency_below_which_heat_is_carried_cm-1": {"50%": 59, "90%": 205}, "percent_of_heat_by_frequency_cm-1": {"0 to 50": 42, "50 to 100": 32, "100 to 150": 10, "150 to 200": 6, "200 to 250": 3, "250 to 300": 1, "300 to 350": 1, "350 to 400": 1, "over 400": 4}, "percent_of_heat_by_branch": {"1": 28, "2": 27, "3": 20, "4": 5, "5": 2, "6": 2, "7 to 36": 17}, "modes_that_carry_the_most_heat": [{"branch": 2, "at": "q = (0, 0, 1/11)", "equivalent_wavevectors": 2, "frequency_cm-1": 23, "speed_km_per_s": 3.6, "lifetime_ps": 38, "percent_of_heat": 2.7}, {"branch": 2, "at": "q = (1/5, 0, 0)", "equivalent_wavevectors": 2, "frequency_cm-1": 20, "speed_km_per_s": 3.2, "lifetime_ps": 47, "percent_of_heat": 2.6}, {"branch": 1, "at": "q = (1/5, 0, 1/11)", "equivalent_wavevectors": 4, "frequency_cm-1": 27, "speed_km_per_s": 3.3, "lifetime_ps": 24, "percent_of_heat": 2.6}, {"branch": 1, "at": "q = (0, 0, 1/11)", "equivalent_wavevectors": 2, "frequency_cm-1": 20, "speed_km_per_s": 3.2, "lifetime_ps": 43, "percent_of_heat": 2.4}, {"branch": 1, "at": "q = (1/5, 0, 0)", "equivalent_wavevectors": 2, "frequency_cm-1": 14, "speed_km_per_s": 2.3, "lifetime_ps": 79, "percent_of_heat": 2.2}, {"branch": 2, "at": "q = (0, 1/7, 0)", "equivalent_wavevectors": 2, "frequency_cm-1": 29, "speed_km_per_s": 3.7, "lifetime_ps": 22, "percent_of_heat": 2.1}, {"branch": 2, "at": "q = (1/5, 1/7, 0)", "equivalent_wavevectors": 4, "frequency_cm-1": 35, "speed_km_per_s": 3.5, "lifetime_ps": 16, "percent_of_heat": 2.1}, {"branch": 3, "at": "q = (1/5, 1/7, 1/11)", "equivalent_wavevectors": 8, "frequency_cm-1": 63, "speed_km_per_s": 5.1, "lifetime_ps": 3.7, "percent_of_heat": 1.8}], "heat_capacity_weighted_anharmonic_linewidth_percent_of_frequency": 6.3, "cubic_forces_at_classical_thermal_displacements_percent_of_harmonic": 26, "four_phonon_percent_of_heat_carrying_phonons_scattering": 18, "tunnelling_percent_of_conductivity": 21}, "ground_state": {"method": "r²SCAN", "program": "dft", "energy_above_hull_meV_per_atom": 0, "magnetic_order": "none"}, "notes_on_the_results": {"notes": ["The conductivity would be 22% higher without four-phonon scattering, and 1% lower in the relaxation-time approximation.", "Our own correction for the longest sound waves, which phono3py's mesh samples poorly, gives 11% of the conductivity.", "The grains' walls are taken to scatter every phonon. The conductivity in grains includes 0.56 W/(m K) of tunnelling, which was calculated again with the walls' scattering added to the modes' widths. The values by axis within one grain include tunnelling.", "Tunnelling isn't calculated again for the mean values without four-phonon scattering and with one isotope of each element, but is held at 0.56 W/(m K).", "By the fitted force constants, the lowest optical mode at Γ is 136 cm⁻¹, with 38% of its kinetic energy on O (33% on O2), 36% on Na and 26% on Ge; and the lowest mode of the waves that double the cell, at the zone-boundary point q = (1, 0, 0), is 51 cm⁻¹, with 42% of its kinetic energy on Na, 41% on O (38% on O2) and 18% on Ge. A mode can be low because its atoms are heavy, so these shares needn't show which atom is held most loosely.", "At 600 K its phonons are strongly damped. Heat then also shifts their frequencies, which is left out, and can change the value by a third or more.", "A separate calculation of its harmonic spectrum, by frozen waves, found no imaginary mode at its own wavevectors."]}, "run_times": {"this_property": ["Drawing of randomly displaced supercells: 3 s on 4 vCPUs (AMD EPYC).", "r²SCAN single point, 122 runs: from 6 s (48 atoms, 3 k-points) to 58 s (60 atoms, 2×2×2 k-mesh) on 4 vCPUs, summing to 39 min.", "r²SCAN DFPT permittivity and Born charges with their ground state (12 atoms, 75 k-points, further k-points of its own for the field's response): 23 s on 4 vCPUs (Intel Xeon 6975P-C).", "phono3py and FourPhonon, phonon Boltzmann transport with three-phonon scattering and randomly sampled four-phonon processes, after a fit of force constants to given forces (12 atoms, 770 three-phonon q-points): 4.7 min on 16 vCPUs (Intel Xeon).", "Together these used 3.9 vCPU-hours."]}}